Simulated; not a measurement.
{"series": "Hf0.5Zr0.5O2 with 4 X on cation sites and 4 N on anion sites, in a cell of 32 formula units, stress-free", "what_changes": "the element X", "about": "These values are gathered from the members' own records, and the series may have further members that aren't given here. A pair of members is compared in the methods that have both. The methods disagree on it if two put it in opposite orders, each by more than any stated margin, and it's otherwise too close to tell if one is within that margin. Signs are counted likewise. A percentage is null where the mean size is within the margin. Agreement between methods doesn't show that they're right.", "quantities": [{"quantity": "the monoclinic (P2₁/c) phase's energy over the polar phase's, in meV per formula unit", "methods_and_checks": ["DFT, from structures that the learned potential PET-MAD proposed. Each semilocal functional has its own relaxations, and any other method is a single point on those of r²SCAN+rVV10. The nearest checks against measurements follow, for r²SCAN+rVV10. The tetragonal phase's energy over the monoclinic's at 0 K, against the heats of that change in hot HfO2 and ZrO2: 28% too high on 2 values (mark 30%); the change is 98% off. This missed our marks. Whether the dopants with which one lab found a high remanent polarisation (Y, La, Sr, Ba, Nd, Sm and Er) favour polar over monoclinic HfO2, at 6.25%, more than those with a low one (Al, Ga, In, Mg, Co and Ni): 42 of 42 pairs go the right way. This met our marks. The order within either group wasn't tested. Which way HfO2's phases move with more Y, Sr, Ba, Mg or Ce, against experiment: 5 of 6 go the right way. This met our marks. The wrong one is Mg's."], "members": [{"member": "Nb", "r²SCAN+rVV10": -50.2, "r²SCAN": -66.4, "PBEsol": -67.8, "LDA": -57.1, "HSE06": -77.3}, {"member": "Ta", "r²SCAN+rVV10": -51.1, "r²SCAN": -68.0, "PBEsol": -68.6, "LDA": -57.4, "HSE06": -79.4}, {"member": "V", "r²SCAN+rVV10": -24.7, "r²SCAN": -37.7, "PBEsol": -43.2, "LDA": -35.4, "HSE06": -47.4}], "agreement": {"margin": 2.0, "all methods": {"on_each_member's_sign": {"agree": 3, "disagree": 0}, "on_each_pair's_order": {"agree": 2, "disagree": 0, "too_close_to_tell": 1}}, "r²SCAN against r²SCAN+rVV10": {"on_each_member's_sign": {"agree": 3, "disagree": 0}, "on_each_pair's_order": {"agree": 2, "disagree": 0, "too_close_to_tell": 1}, "mean_difference": -15.4, "mean_absolute_difference_as_percent_of_the_mean_size": 36.6, "mean_absolute_difference_in_changes_between_members_as_percent_of_their_mean_size": 14.8}, "PBEsol against r²SCAN+rVV10": {"on_each_member's_sign": {"agree": 3, "disagree": 0}, "on_each_pair's_order": {"agree": 2, "disagree": 0, "too_close_to_tell": 1}, "mean_difference": -17.9, "mean_absolute_difference_as_percent_of_the_mean_size": 42.5, "mean_absolute_difference_in_changes_between_members_as_percent_of_their_mean_size": 3.8}, "LDA against r²SCAN+rVV10": {"on_each_member's_sign": {"agree": 3, "disagree": 0}, "on_each_pair's_order": {"agree": 2, "disagree": 0, "too_close_to_tell": 1}, "mean_difference": -7.97, "mean_absolute_difference_as_percent_of_the_mean_size": 19.0, "mean_absolute_difference_in_changes_between_members_as_percent_of_their_mean_size": 16.7}, "HSE06 against r²SCAN+rVV10": {"on_each_member's_sign": {"agree": 3, "disagree": 0}, "on_each_pair's_order": {"agree": 2, "disagree": 0, "too_close_to_tell": 1}, "mean_difference": -26.0, "mean_absolute_difference_as_percent_of_the_mean_size": 62.0, "mean_absolute_difference_in_changes_between_members_as_percent_of_their_mean_size": 21.2}}}, {"quantity": "the tetragonal (P4₂/nmc) phase's energy over the polar phase's, in meV per formula unit", "methods_and_checks": ["DFT, from structures that the learned potential PET-MAD proposed. Each semilocal functional has its own relaxations, and any other method is a single point on those of r²SCAN+rVV10. The nearest checks against measurements follow, for r²SCAN+rVV10. The tetragonal phase's energy over the monoclinic's at 0 K, against the heats of that change in hot HfO2 and ZrO2: 28% too high on 2 values (mark 30%); the change is 98% off. This missed our marks. Whether the dopants with which one lab found a high remanent polarisation (Y, La, Sr, Ba, Nd, Sm and Er) favour polar over monoclinic HfO2, at 6.25%, more than those with a low one (Al, Ga, In, Mg, Co and Ni): 42 of 42 pairs go the right way. This met our marks. The order within either group wasn't tested. Which way HfO2's phases move with more Y, Sr, Ba, Mg or Ce, against experiment: 5 of 6 go the right way. This met our marks. The wrong one is Mg's."], "members": [{"member": "Nb", "r²SCAN+rVV10": 43.8, "r²SCAN": 40.8, "PBEsol": 45.5, "LDA": 45.6, "HSE06": 38.5}, {"member": "Ta", "r²SCAN+rVV10": 54.6, "r²SCAN": 52.6, "PBEsol": 54.3, "LDA": 50.5, "HSE06": 52.5}, {"member": "V", "note": "Its own record lists a doubt. The cell that is listed as tetragonal is so only on average. It has distorted with the cell's own period, and only 54% of the Hf and Zr that could have eight bonds keep them. An undistorted tetragonal phase would lie higher.", "r²SCAN+rVV10": 1.2, "r²SCAN": 4.8, "PBEsol": 1.7, "LDA": -5.5, "HSE06": 7.3}], "agreement": {"margin": 2.0, "all methods": {"on_each_member's_sign": {"agree": 2, "disagree": 1}, "on_each_pair's_order": {"agree": 3, "disagree": 0}}, "r²SCAN against r²SCAN+rVV10": {"on_each_member's_sign": {"agree": 2, "disagree": 0, "too_close_to_tell": 1}, "on_each_pair's_order": {"agree": 3, "disagree": 0}, "mean_difference": -0.467, "mean_absolute_difference_as_percent_of_the_mean_size": 8.6, "mean_absolute_difference_in_changes_between_members_as_percent_of_their_mean_size": 12.4}, "PBEsol against r²SCAN+rVV10": {"on_each_member's_sign": {"agree": 2, "disagree": 0, "too_close_to_tell": 1}, "on_each_pair's_order": {"agree": 3, "disagree": 0}, "mean_difference": 0.633, "mean_absolute_difference_as_percent_of_the_mean_size": 2.5, "mean_absolute_difference_in_changes_between_members_as_percent_of_their_mean_size": 3.7}, "LDA against r²SCAN+rVV10": {"on_each_member's_sign": {"agree": 2, "disagree": 0, "too_close_to_tell": 1}, "on_each_pair's_order": {"agree": 3, "disagree": 0}, "mean_difference": -3.0, "mean_absolute_difference_as_percent_of_the_mean_size": 12.7, "mean_absolute_difference_in_changes_between_members_as_percent_of_their_mean_size": 15.9}, "HSE06 against r²SCAN+rVV10": {"on_each_member's_sign": {"agree": 2, "disagree": 0, "too_close_to_tell": 1}, "on_each_pair's_order": {"agree": 3, "disagree": 0}, "mean_difference": -0.433, "mean_absolute_difference_as_percent_of_the_mean_size": 13.6, "mean_absolute_difference_in_changes_between_members_as_percent_of_their_mean_size": 21.3}}}, {"quantity": "the polar phase's gap, in eV", "methods_and_checks": ["DFT, from structures that the learned potential PET-MAD proposed. Each semilocal functional has its own relaxations, and any other method is a single point on those of r²SCAN+rVV10. The gap counts a defect's level. The nearest checks against measurements follow. The HSE06 gap, against a film of Hf0.5Zr0.5O2: 6% too high on 1 value (mark 10%). This met our marks."], "members": [{"member": "Nb", "r²SCAN+rVV10": 3.01, "r²SCAN": 3.03, "PBEsol": 2.66, "LDA": 2.66, "HSE06": 3.91}, {"member": "Ta", "r²SCAN+rVV10": 3.51, "r²SCAN": 3.53, "PBEsol": 3.09, "LDA": 3.07, "HSE06": 4.44}, {"member": "V", "r²SCAN+rVV10": 2.37, "r²SCAN": 2.41, "PBEsol": 2.07, "LDA": 1.97, "HSE06": 3.65}], "agreement": {"margin": 0.03, "all methods": {"on_each_member's_sign": {"agree": 3, "disagree": 0}, "on_each_pair's_order": {"agree": 3, "disagree": 0}}, "r²SCAN against r²SCAN+rVV10": {"on_each_member's_sign": {"agree": 3, "disagree": 0}, "on_each_pair's_order": {"agree": 3, "disagree": 0}, "mean_difference": 0.0267, "mean_absolute_difference_as_percent_of_the_mean_size": 0.9, "mean_absolute_difference_in_changes_between_members_as_percent_of_their_mean_size": 1.8}, "PBEsol against r²SCAN+rVV10": {"on_each_member's_sign": {"agree": 3, "disagree": 0}, "on_each_pair's_order": {"agree": 3, "disagree": 0}, "mean_difference": -0.357, "mean_absolute_difference_as_percent_of_the_mean_size": 12.0, "mean_absolute_difference_in_changes_between_members_as_percent_of_their_mean_size": 10.5}, "LDA against r²SCAN+rVV10": {"on_each_member's_sign": {"agree": 3, "disagree": 0}, "on_each_pair's_order": {"agree": 3, "disagree": 0}, "mean_difference": -0.397, "mean_absolute_difference_as_percent_of_the_mean_size": 13.4, "mean_absolute_difference_in_changes_between_members_as_percent_of_their_mean_size": 7.9}, "HSE06 against r²SCAN+rVV10": {"on_each_member's_sign": {"agree": 3, "disagree": 0}, "on_each_pair's_order": {"agree": 3, "disagree": 0}, "mean_difference": 1.04, "mean_absolute_difference_as_percent_of_the_mean_size": 35.0, "mean_absolute_difference_in_changes_between_members_as_percent_of_their_mean_size": 33.3}}}, {"quantity": "the barrier to uniform reversal by the tetragonal structure, in meV per formula unit", "methods_and_checks": ["DFT, from structures that the learned potential PET-MAD proposed. Each semilocal functional has its own relaxations, and any other method is a single point on those of r²SCAN+rVV10. A barrier is its top over the starting state, so it leaves out the larger climb from any lower structure on the way. Barriers have no measured values. The nearest checks against measurements follow, for r²SCAN+rVV10. The steepest slope of a uniform reversal's energy against its polarisation, on the route where it's least, against the coercive fields along c of (111) HfO2 films with Ce, Y or Zr: 7.7 times as large on 5 values (mark 50%). This missed our marks. Films switch by nuclei and moving walls."], "members": [{"member": "Nb", "r²SCAN+rVV10": 56.8, "r²SCAN": 52.8, "PBEsol": 58.0, "LDA": 60.3, "HSE06": 50.6}, {"member": "Ta", "r²SCAN+rVV10": 68.5, "r²SCAN": 62.3, "PBEsol": 68.4, "LDA": 72.1, "HSE06": 62.3}, {"member": "V", "r²SCAN+rVV10": 70.4, "r²SCAN": 67.8, "PBEsol": 65.7, "LDA": 65.7, "HSE06": 77.8}], "agreement": {"margin": 2.0, "all methods": {"on_each_member's_sign": {"agree": 3, "disagree": 0}, "on_each_pair's_order": {"agree": 2, "disagree": 1}}, "r²SCAN against r²SCAN+rVV10": {"on_each_member's_sign": {"agree": 3, "disagree": 0}, "on_each_pair's_order": {"agree": 2, "disagree": 0, "too_close_to_tell": 1}, "mean_difference": -4.27, "mean_absolute_difference_as_percent_of_the_mean_size": 6.5, "mean_absolute_difference_in_changes_between_members_as_percent_of_their_mean_size": 26.5}, "PBEsol against r²SCAN+rVV10": {"on_each_member's_sign": {"agree": 3, "disagree": 0}, "on_each_pair's_order": {"agree": 2, "disagree": 0, "too_close_to_tell": 1}, "mean_difference": -1.2, "mean_absolute_difference_as_percent_of_the_mean_size": 3.1, "mean_absolute_difference_in_changes_between_members_as_percent_of_their_mean_size": 43.4}, "LDA against r²SCAN+rVV10": {"on_each_member's_sign": {"agree": 3, "disagree": 0}, "on_each_pair's_order": {"agree": 2, "disagree": 0, "too_close_to_tell": 1}, "mean_difference": 0.8, "mean_absolute_difference_as_percent_of_the_mean_size": 6.0, "mean_absolute_difference_in_changes_between_members_as_percent_of_their_mean_size": 61.0}, "HSE06 against r²SCAN+rVV10": {"on_each_member's_sign": {"agree": 3, "disagree": 0}, "on_each_pair's_order": {"agree": 2, "disagree": 0, "too_close_to_tell": 1}, "mean_difference": -1.67, "mean_absolute_difference_as_percent_of_the_mean_size": 10.1, "mean_absolute_difference_in_changes_between_members_as_percent_of_their_mean_size": 100.0}}}, {"quantity": "the barrier to uniform reversal across the cation planes, in meV per formula unit", "methods_and_checks": ["DFT, from structures that the learned potential PET-MAD proposed. Each semilocal functional has its own relaxations, and any other method is a single point on those of r²SCAN+rVV10. A barrier is its top over the starting state, so it leaves out the larger climb from any lower structure on the way. Barriers have no measured values. The nearest checks against measurements follow, for r²SCAN+rVV10. The steepest slope of a uniform reversal's energy against its polarisation, on the route where it's least, against the coercive fields along c of (111) HfO2 films with Ce, Y or Zr: 7.7 times as large on 5 values (mark 50%). This missed our marks. Films switch by nuclei and moving walls."], "members": [{"member": "Nb", "r²SCAN+rVV10": 130.3, "r²SCAN": 140.1, "PBEsol": 132.1, "LDA": 133.3, "HSE06": 154.8}, {"member": "Ta", "r²SCAN+rVV10": 134.8, "r²SCAN": 144.0, "PBEsol": 136.9, "LDA": 138.1, "HSE06": 160.2}, {"member": "V", "note": "Its own record lists a doubt. In r²SCAN, the reversed state of the route across the cation planes relaxed to a structure nearer to the tetragonal phase.", "r²SCAN+rVV10": 179.9, "PBEsol": 171.5, "LDA": 157.8, "HSE06": 230.7}], "agreement": {"margin": 2.0, "all methods": {"on_each_member's_sign": {"agree": 3, "disagree": 0}, "on_each_pair's_order": {"agree": 3, "disagree": 0}}, "PBEsol against r²SCAN+rVV10": {"on_each_member's_sign": {"agree": 3, "disagree": 0}, "on_each_pair's_order": {"agree": 3, "disagree": 0}, "mean_difference": -1.5, "mean_absolute_difference_as_percent_of_the_mean_size": 2.8, "mean_absolute_difference_in_changes_between_members_as_percent_of_their_mean_size": 21.2}, "LDA against r²SCAN+rVV10": {"on_each_member's_sign": {"agree": 3, "disagree": 0}, "on_each_pair's_order": {"agree": 3, "disagree": 0}, "mean_difference": -5.27, "mean_absolute_difference_as_percent_of_the_mean_size": 6.4, "mean_absolute_difference_in_changes_between_members_as_percent_of_their_mean_size": 51.2}, "HSE06 against r²SCAN+rVV10": {"on_each_member's_sign": {"agree": 3, "disagree": 0}, "on_each_pair's_order": {"agree": 3, "disagree": 0}, "mean_difference": 33.6, "mean_absolute_difference_as_percent_of_the_mean_size": 22.6, "mean_absolute_difference_in_changes_between_members_as_percent_of_their_mean_size": 53.0}, "r²SCAN against r²SCAN+rVV10": {"on_each_member's_sign": {"agree": 2, "disagree": 0}, "on_each_pair's_order": {"agree": 1, "disagree": 0}, "mean_difference": 9.5, "mean_absolute_difference_as_percent_of_the_mean_size": 7.2, "mean_absolute_difference_in_changes_between_members_as_percent_of_their_mean_size": 13.3}}}, {"quantity": "the barrier on the lowest free path found, in meV per formula unit", "methods_and_checks": ["DFT, from structures that the learned potential PET-MAD proposed. Each semilocal functional has its own relaxations, and any other method is a single point on those of r²SCAN+rVV10. A barrier is its top over the starting state, so it leaves out the larger climb from any lower structure on the way. On a free path the rows of atoms needn't reverse in step, so its barrier depends on the cell's size. The main method is r²SCAN+rVV10. The other methods have only the saddle that is highest in the main one. Barriers have no measured values. The nearest checks against measurements follow, for r²SCAN+rVV10. The steepest slope of a uniform reversal's energy against its polarisation, on the route where it's least, against the coercive fields along c of (111) HfO2 films with Ce, Y or Zr: 7.7 times as large on 5 values (mark 50%). This missed our marks. Films switch by nuclei and moving walls."], "members": [{"member": "Nb", "r²SCAN+rVV10": 50.3, "r²SCAN": 47.8, "PBEsol": 50.6, "LDA": 49.4, "HSE06": 45.9}, {"member": "Ta", "r²SCAN+rVV10": 55.1, "r²SCAN": 58.9, "PBEsol": 54.1, "LDA": 55.0, "HSE06": 64.1}, {"member": "V", "note": "Not every route had a reversed state to search towards.", "r²SCAN+rVV10": 49.6, "r²SCAN": 47.3, "PBEsol": 43.9, "LDA": 47.8, "HSE06": 49.7}], "agreement": {"margin": 2.0, "all methods": {"on_each_member's_sign": {"agree": 3, "disagree": 0}, "on_each_pair's_order": {"agree": 2, "disagree": 1}}, "r²SCAN against r²SCAN+rVV10": {"on_each_member's_sign": {"agree": 3, "disagree": 0}, "on_each_pair's_order": {"agree": 2, "disagree": 0, "too_close_to_tell": 1}, "mean_difference": -0.333, "mean_absolute_difference_as_percent_of_the_mean_size": 5.5, "mean_absolute_difference_in_changes_between_members_as_percent_of_their_mean_size": 114.5}, "PBEsol against r²SCAN+rVV10": {"on_each_member's_sign": {"agree": 3, "disagree": 0}, "on_each_pair's_order": {"agree": 2, "disagree": 0, "too_close_to_tell": 1}, "mean_difference": -2.13, "mean_absolute_difference_as_percent_of_the_mean_size": 4.5, "mean_absolute_difference_in_changes_between_members_as_percent_of_their_mean_size": 109.1}, "LDA against r²SCAN+rVV10": {"on_each_member's_sign": {"agree": 3, "disagree": 0}, "on_each_pair's_order": {"agree": 2, "disagree": 0, "too_close_to_tell": 1}, "mean_difference": -0.933, "mean_absolute_difference_as_percent_of_the_mean_size": 1.8, "mean_absolute_difference_in_changes_between_members_as_percent_of_their_mean_size": 30.9}, "HSE06 against r²SCAN+rVV10": {"on_each_member's_sign": {"agree": 3, "disagree": 0}, "on_each_pair's_order": {"agree": 2, "disagree": 0, "too_close_to_tell": 1}, "mean_difference": 1.57, "mean_absolute_difference_as_percent_of_the_mean_size": 8.7, "mean_absolute_difference_in_changes_between_members_as_percent_of_their_mean_size": 243.6}}}, {"quantity": "the polarisation that reverses by the tetragonal structure, in μC/cm²", "methods_and_checks": ["DFT, from structures that the learned potential PET-MAD proposed. Each semilocal functional has its own relaxations, and any other method is a single point on those of r²SCAN+rVV10. The nearest checks against measurements follow, for r²SCAN+rVV10. The polarisation by the tetragonal route, against spontaneous ones inferred from Y-doped HfO2 films: 12% off on 3 values (mark 20%). This met our marks. That polarisation, against √3 times the remanent one of (111) HfO2 films with Ce, Y or Zr: 2.1 times as large on 5 values (mark 20%); the changes are 46% off; 2 of 2 go the right way. This missed our marks. A remanent value counts only the part of a film that is polar and switches."], "members": [{"member": "Nb", "r²SCAN+rVV10": 54.4, "r²SCAN": 52.3, "PBEsol": 55.3, "LDA": 57.6}, {"member": "Ta", "r²SCAN+rVV10": 54.4, "r²SCAN": 52.3, "PBEsol": 55.1, "LDA": 57.3}, {"member": "V", "r²SCAN+rVV10": 37.6, "r²SCAN": 34.3, "PBEsol": 38.6, "LDA": 44.5}], "agreement": {"margin": 0.3, "all methods": {"on_each_member's_sign": {"agree": 3, "disagree": 0}, "on_each_pair's_order": {"agree": 2, "disagree": 0, "too_close_to_tell": 1}}, "r²SCAN against r²SCAN+rVV10": {"on_each_member's_sign": {"agree": 3, "disagree": 0}, "on_each_pair's_order": {"agree": 2, "disagree": 0, "too_close_to_tell": 1}, "mean_difference": -2.5, "mean_absolute_difference_as_percent_of_the_mean_size": 5.1, "mean_absolute_difference_in_changes_between_members_as_percent_of_their_mean_size": 7.1}, "PBEsol against r²SCAN+rVV10": {"on_each_member's_sign": {"agree": 3, "disagree": 0}, "on_each_pair's_order": {"agree": 2, "disagree": 0, "too_close_to_tell": 1}, "mean_difference": 0.867, "mean_absolute_difference_as_percent_of_the_mean_size": 1.8, "mean_absolute_difference_in_changes_between_members_as_percent_of_their_mean_size": 1.8}, "LDA against r²SCAN+rVV10": {"on_each_member's_sign": {"agree": 3, "disagree": 0}, "on_each_pair's_order": {"agree": 2, "disagree": 0, "too_close_to_tell": 1}, "mean_difference": 4.33, "mean_absolute_difference_as_percent_of_the_mean_size": 8.9, "mean_absolute_difference_in_changes_between_members_as_percent_of_their_mean_size": 23.8}}}, {"quantity": "the polarisation that reverses across the cation planes, in μC/cm²", "methods_and_checks": ["DFT, from structures that the learned potential PET-MAD proposed. Each semilocal functional has its own relaxations, and any other method is a single point on those of r²SCAN+rVV10. The nearest checks against measurements follow, for r²SCAN+rVV10. The polarisation by the tetragonal route, against spontaneous ones inferred from Y-doped HfO2 films: 12% off on 3 values (mark 20%). This met our marks. That polarisation, against √3 times the remanent one of (111) HfO2 films with Ce, Y or Zr: 2.1 times as large on 5 values (mark 20%); the changes are 46% off; 2 of 2 go the right way. This missed our marks. A remanent value counts only the part of a film that is polar and switches."], "members": [{"member": "Nb", "r²SCAN+rVV10": 66.7, "r²SCAN": 68.2, "PBEsol": 66.3, "LDA": 66.1}, {"member": "Ta", "r²SCAN+rVV10": 67.2, "r²SCAN": 68.6, "PBEsol": 66.8, "LDA": 66.6}, {"member": "V", "note": "Its own record lists a doubt. In r²SCAN, the reversed state of the route across the cation planes relaxed to a structure nearer to the tetragonal phase.", "r²SCAN+rVV10": 79.8, "PBEsol": 79.4, "LDA": 78.9}], "agreement": {"margin": 0.3, "all methods": {"on_each_member's_sign": {"agree": 3, "disagree": 0}, "on_each_pair's_order": {"agree": 3, "disagree": 0}}, "PBEsol against r²SCAN+rVV10": {"on_each_member's_sign": {"agree": 3, "disagree": 0}, "on_each_pair's_order": {"agree": 3, "disagree": 0}, "mean_difference": -0.4, "mean_absolute_difference_as_percent_of_the_mean_size": 0.6, "mean_absolute_difference_in_changes_between_members_as_percent_of_their_mean_size": 0.0}, "LDA against r²SCAN+rVV10": {"on_each_member's_sign": {"agree": 3, "disagree": 0}, "on_each_pair's_order": {"agree": 3, "disagree": 0}, "mean_difference": -0.7, "mean_absolute_difference_as_percent_of_the_mean_size": 1.0, "mean_absolute_difference_in_changes_between_members_as_percent_of_their_mean_size": 2.3}, "r²SCAN against r²SCAN+rVV10": {"on_each_member's_sign": {"agree": 2, "disagree": 0}, "on_each_pair's_order": {"agree": 1, "disagree": 0}, "mean_difference": 1.45, "mean_absolute_difference_as_percent_of_the_mean_size": 2.2, "mean_absolute_difference_in_changes_between_members_as_percent_of_their_mean_size": 20.0}}}]}